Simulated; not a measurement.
{"formula": "NiPt2Zn", "space_group": "I4/mmm", "property": "magnetic ground state among collinear orders", "method": {"name": "r²SCAN", "program": "dft", "known_error": "On metals of V to Ni other than oxides and halides in our tests, it told rightly whether a magnet has a net moment or is an antiferromagnet in 82 of 96, made strong magnets' net moments 14% too large on average, and gave moments to 13 of 22 that have no magnetic order. Its competing phases and elements may have used any of our builds. Put on one zero, their energies agreed within 0.13 meV per atom in nine of ten, but about one magnetic run in fifty ended in another state."}, "notes": ["The moments are spins alone, and a site's is that within a sphere whose radius is about 0.4 of its atom's shortest bond.", "The values with spin–orbit coupling rest on a further run, with no atom moved and the spins started along c. All the others leave it out.", "Moments that are too large can reverse the polarisation's sign, as they do in iron.", "In our tests r²SCAN made most magnetic metals' net moments too large, a few by over half. A weak moment can be several times too large, and even a large one may not be real."], "caution": "Some of these results are doubtful; see the notes after them.", "values": {"magnetic_order": "ferromagnetic", "kind_of_order_is_decided_in_this_method": true, "net_moment_μB_per_formula_unit": 1.37, "magnetisation_T": 0.29, "site_moments_μB": {"Ni": 1.04, "Pt": 0.2}, "spin_polarisation_at_fermi_level_percent": -57, "with_spin_orbit": {"sizes_of_spin_moments_μB": {"Ni": 1.03, "Pt": 0.2}, "net_spin_moment_μB_per_formula_unit": 1.35}, "without_it_on_the_same_k_points": {"sizes_of_spin_moments_μB": {"Ni": 1.05, "Pt": 0.21}, "net_spin_moment_μB_per_formula_unit": 1.39}, "list_of_orders": [{"order": "parallel spins", "energy_meV_per_magnetic_atom": 0}, {"order": "spins opposed in all of the Ni–Ni pairs at 3.93 Å, half at 4.50 Å and none at 7.09 Å", "energy_meV_per_magnetic_atom": 10.0}, {"order": "spins opposed in none of the Ni–Ni pairs at 3.93 Å, half at 4.50 Å and all at 7.09 Å", "energy_meV_per_magnetic_atom": 13.9}, {"order": "spins opposed in all of the Ni–Ni pairs at 3.93 Å, half at 4.50 Å and all at 7.09 Å", "energy_meV_per_magnetic_atom": 17.1}]}, "structure": {"cell": {"a": 3.928, "c": 7.084}, "sites": [["Ni", "2a", 0, 0, 0], ["Pt", "4d", 0, 0.5, 0.25], ["Zn", "2b", 0, 0, 0.5]], "relaxed_in": "r²SCAN", "starting_structure": "a calculated one from the Alexandria database"}, "ground_state": {"method": "r²SCAN", "program": "dft", "energy_above_hull_meV_per_atom": 6}, "notes_on_the_results": {"notes": ["By their coarse meshes of k-points, the list's energies can be several meV off.", "The polarisation is averaged over about 0.1 eV, and is negative since it favours the minority spin.", "This is the lowest state found from nine collinear starts. The list's distances and energies, per Ni, are from rougher runs with fewer k-points, on the structure relaxed from parallel spins. With the two compared states relaxed and with the full k-points, the best other state lies 11.3 meV per Ni higher. The list leaves out further states, from +61 up."]}}